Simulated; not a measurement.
{"formula": "Mg6Se5S", "space_group": "C2/m", "property": "surface energy and band edges", "of": {"face": "(1 0 -1)", "termination": "Mg6Se5S, with Mg6Se5S at 2.71 Å beneath it as cut"}, "method": {"name": "r²SCAN on a slab", "program": "dft", "known_error": "In our r²SCAN tests on ten faces, ionisation energies were 0.8 eV too low on average and up to 1.7 (MgO and ZnO), and seven faces' affinities 0.4 eV off on average and up to 1.2; the surface energy is untested."}, "notes": ["The band edges are the crystal's own, and leave out the face's states in the gap.", "The cut breaks 11.3 Mg–Se (2.70 to 2.77 Å) and 2.3 Mg–S (2.65 Å) bonds per nm², for the two new faces together.", "The slab is bare and stoichiometric. A learned potential (PET-OMat) chose its cut and starting positions, from which r²SCAN relaxed it, with its middle held. A reconstruction may have been missed.", "The remaining notes are on the crystal's structure and ground state.", "The gap in r²SCAN is typically 20 to 30% too narrow, by our tests."], "structure": {"cell": {"a": 6.65, "b": 11.519, "c": 6.648, "beta": 109.47}, "sites": [["Mg", "4i", 0.2573, 0, 0.7463], ["Mg", "8j", 0.2447, 0.3375, 0.7469], ["Se", "2a", 0, 0, 0], ["Se", "4g", 0, 0.3331, 0], ["Se", "4h", 0, 0.1669, 0.5], ["S", "2d", 0, 0.5, 0.5]], "relaxed_in": "r²SCAN", "starting_structure": "a calculated one from the Alexandria database", "slab": {"atoms": 72, "thickness_A": 16.3, "surface_cell": {"a": 7.68, "b": 11.52, "gamma": 90.0}}}, "values": {"surface_energy_J_per_m2": 0.41, "ionisation_energy_eV": 5.3, "electron_affinity_eV": 2.72, "gap_at_face_eV": 2.46, "empty_surface_states_below_conduction_bottom_eV": 0.12, "tensile_surface_stress_averaged_over_directions_N_per_m": 1.5, "outer_atoms_move_out_from_slab_middle_A": {"Mg": -0.14, "S": -0.03, "Se": 0.11}}, "ground_state": {"method": "r²SCAN", "program": "dft", "energy_above_hull_meV_per_atom": 16, "magnetic_order": "none"}, "notes_on_the_results": {"notes": ["A calculation of the band edges in HSE06 failed."]}, "run_times": {"this_property": ["The learned potential PET-OMat, first guess at the structure, which DFT may not use (12 atoms): 11 s on 4 vCPUs (AMD EPYC).", "The learned potential PET-OMat, screening and relaxations of candidate slabs, 3 runs (at most 128 atoms): from 32 s (1 face) to 6.0 min (17 faces) on 16 vCPUs (AMD EPYC), summing to 7.2 min.", "r²SCAN relaxation in a fixed cell, 6 runs (cell with vacuum): from 24 s (36 atoms, 6 k-points, 5 steps) to 70 s (72 atoms, 4 k-points, 4 steps) on 16 vCPUs (AMD EPYC), summing to 4.2 min.", "r²SCAN single point, 7 runs (cell with vacuum): from 19 s (48 atoms, 4 k-points) to 57 s (60 atoms, 8 k-points) on 16 vCPUs (AMD EPYC), summing to 3.4 min.", "r²SCAN single point, 5 runs: from 12 s (12 atoms, 54 k-points) to 58 s (48 atoms, 4 k-points, cell with vacuum) on 4 vCPUs (AMD EPYC), summing to 2.3 min.", "r²SCAN single point with band energies, 3 runs (cell with vacuum): from 75 s (72 atoms, 6 k-points, bands at 14 k-points) to 1.8 min (72 atoms, 6 k-points, bands at 17 k-points) on 16 vCPUs (AMD EPYC), summing to 4.4 min.", "r²SCAN single point with band energies (12 atoms, 36 k-points, bands at 1 k-point): 9 s on 4 vCPUs (AMD EPYC).", "HSE06 single point with band energies (12 atoms, 36 k-points, bands at 2 k-points): 25 s on 16 vCPUs (AMD EPYC).", "HSE06 single point, 2 runs (4 k-points, cell with vacuum): 16 min (36 atoms) and 1.9 h (48 atoms) on 16 vCPUs (AMD EPYC).", "HSE06 single point, unfinished (48 atoms, 4 k-points, cell with vacuum): 5.0 h on 16 vCPUs (AMD EPYC).", "Together these used 120 vCPU-hours.", "These runs were for 3 cuts of its faces together."]}}